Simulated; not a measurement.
{"material": "amorphous Hf₅₄Mg₃₁Al₁₅ oxynitride with 35% N", "family": "amorphous high-κ oxides", "design": {"base": "Hf", "second": "Al", "second_percent": 15, "third": "Mg", "third_percent": 31, "fourth": null, "fourth_percent": 0, "nitrogen": 35}, "nominal_atomic_percent": {"Al": 6.32, "Hf": 22.74, "Mg": 13.06, "N": 20.26, "O": 37.63}, "method": "One cell of this glass, which learned potentials quenched from the melt and DFT then relaxed. One cell's values scatter about the glass's. Springs kept the hot anions from pairing. So fast a quench leaves more disorder than a real glass has, and the composition may really crystallise or unmix. VASP then calculated the cells in r²SCAN+rVV10 at one k-point, without spin. A cell counts as relaxed if no force is over 0.15 eV/Å. A learned potential proposes how the ions follow a strain or a field, and directions in which it slides are pinned. That can leave one cell's modulus a fifth too high. The moduli are Voigt's averages, an upper bound. Neighbours are counted within 1.32 times the cation's usual distance to its three nearest anions, and their means are over the cations. The mean bond length averages each kind of bond's median. The formation energy is from the elements' crystals and molecules, whose runs had their own cutoff and k-meshes, with no correction. The electrons' responses are plain r²SCAN's. The spectrum is of independent electrons on a finer mesh, with the empty bands raised by HSE06's shift. Tauc's line is fitted where α is 30,000 to 200,000 per cm, and no gap is given where it ends well below the cells' lowest transitions. The index is at 633 nm, from ε∞ in a finite field, with that spectrum's dispersion.", "check_against_measurements": {"summary": "Against measurements on dense films and bulk glasses of oxides and oxynitrides, this method's mean error, and its root-mean-square error in a change, were: density 1% low and 5% (45 cases); Young's modulus 18% low and 21% (29 cases); index 1% high and 3% (34 cases); dielectric constant κ 3% low and 37% (76 cases); Tauc gap 13% low and 23% (31 cases, and 1 with no value). Over amorphous materials of all sorts, they were 1% high and 2% for 50 bond lengths, and 1% high and 13% for 53 coordination numbers. No formation energy or thermal conductivity was compared.", "properties": {"density": {"bar": "met", "least_change_taken_as_resolved": "12%"}, "Young's modulus": {"bar": "missed, with an error in a change of 21% (23% among films), against a bar of 11% and 64% for predicting no change", "least_change_taken_as_resolved": "26%"}, "refractive index": {"bar": "missed, with an error in a change of 4.1% among films, against a bar of 3.5% and 19% for predicting no change", "least_change_taken_as_resolved": "7%"}, "dielectric constant κ": {"bar": "missed, with an error in a change of 37% (45% among films), against a bar of 15% and 90% for predicting no change", "least_change_taken_as_resolved": "57%"}, "Tauc gap": {"bar": "missed, with an error in a change of 23%, against a bar of 9% and 39% for predicting no change", "least_change_taken_as_resolved": "26%"}, "mean bond length": {"bar": "missed, with an error in a change of 2.7% among films, against a bar of 2% and 22% for predicting no change", "least_change_taken_as_resolved": "4%"}, "mean coordination number": {"bar": "missed, with an error in a change of 13% (15% among films), against a bar of 10% and 69% for predicting no change", "least_change_taken_as_resolved": "17%"}}}, "atoms_in_the_cell": {"Al": 6, "Hf": 23, "Mg": 13, "N": 20, "O": 38}, "density_g_per_cm3": 7.2, "youngs_modulus_gpa": 138.164, "mean_coordination": 5.238, "mean_bond_length_angstrom": 2.077, "formation_energy_ev_per_atom": -2.725, "bulk_modulus_gpa": 125.355, "shear_modulus_gpa": 52.482, "failures": [], "structure_from_the_learned_potential": {"cubic_cell_side_angstrom": 10.812, "positions_angstrom": {"Al": [[6.538, 4.461, 2.326], [2.682, 5.708, 4.011], [10.192, 10.286, 4.073], [2.787, 9.495, 8.046], [2.666, 2.081, 0.887], [5.397, 4.845, 5.176]], "Hf": [[7.711, 4.798, 10.582], [4.747, 1.433, 6.948], [3.051, 4.435, 6.676], [5.988, 2.119, 10.63], [0.651, 7.873, 2.954], [5.992, 10.369, 2.457], [9.519, 4.969, 2.538], [8.412, 7.847, 2.256], [6.103, 7.896, 10.437], [8.398, 1.749, 2.126], [10.454, 6.036, 5.55], [1.698, 0.99, 6.639], [9.984, 9.318, 7.827], [10.144, 2.467, 10.149], [1.462, 5.451, 0.907], [7.723, 6.149, 7.664], [2.973, 10.693, 3.738], [7.915, 1.682, 8.042], [0.962, 2.837, 3.731], [4.523, 7.993, 5.31], [0.487, 0.134, 1.594], [0.166, 5.704, 8.549], [3.644, 8.179, 1.585]], "Mg": [[4.385, 10.367, 10.02], [6.817, 9.489, 7.536], [8.205, 4.047, 5.216], [1.32, 8.565, 10.314], [10.25, 3.181, 6.751], [1.396, 8.532, 5.923], [4.665, 5.157, 10.176], [8.015, 8.337, 5.143], [7.884, 0.723, 5.307], [8.407, 10.227, 10.596], [9.741, 7.388, 10.618], [4.142, 2.645, 4.005], [2.421, 3.335, 9.345]], "N": [[2.425, 6.527, 2.355], [2.48, 3.916, 4.432], [9.317, 5.051, 6.973], [2.016, 1.378, 2.501], [7.966, 8.332, 0.327], [4.112, 8.936, 3.515], [3.34, 0.886, 5.434], [6.501, 5.977, 9.335], [7.708, 5.8, 1.789], [1.138, 9.768, 4.256], [8.044, 2.903, 9.651], [9.98, 9.363, 2.435], [4.005, 6.002, 5.371], [1.088, 6.625, 10.066], [5.978, 3.923, 0.656], [9.385, 7.008, 4.145], [7.005, 0.784, 0.927], [1.08, 10.013, 7.432], [5.124, 9.364, 0.893], [10.442, 6.597, 1.631]], "O": [[3.71, 0.174, 8.079], [9.643, 0.823, 0.563], [10.097, 1.849, 8.237], [7.872, 3.507, 3.228], [10.33, 9.1, 9.759], [9.2, 3.532, 1.007], [1.746, 9.196, 1.413], [3.22, 8.508, 6.668], [8.371, 2.392, 6.211], [10.181, 1.136, 3.162], [4.058, 1.431, 10.8], [2.614, 2.535, 7.558], [10.171, 4.242, 4.441], [0.421, 1.98, 5.55], [7.087, 8.805, 3.361], [6.873, 5.343, 5.904], [0.568, 4.029, 2.126], [3.592, 4.747, 8.55], [5.757, 9.228, 9.056], [7.474, 0.701, 3.509], [6.467, 0.458, 6.593], [5.318, 4.271, 3.535], [0.086, 7.468, 7.111], [5.856, 1.957, 8.593], [6.256, 8.362, 6.023], [8.339, 8.044, 7.39], [9.174, 10.031, 5.519], [2.975, 9.057, 9.69], [0.534, 3.969, 9.564], [9.158, 5.936, 9.45], [4.533, 6.77, 0.451], [4.691, 0.959, 3.052], [4.822, 3.327, 5.995], [1.388, 6.85, 4.713], [8.358, 10.563, 8.519], [1.203, 1.499, 10.786], [1.116, 4.861, 6.873], [2.786, 3.835, 0.425]]}}, "structure_relaxed_by_dft": {"cubic_cell_side_angstrom": 10.806, "positions_angstrom": {"Al": [[6.527, 4.447, 2.338], [2.68, 5.701, 3.983], [10.194, 10.29, 4.077], [2.832, 9.45, 8.038], [2.68, 2.082, 0.893], [5.395, 4.823, 5.18]], "Hf": [[7.708, 4.819, 10.586], [4.754, 1.427, 6.95], [3.043, 4.428, 6.677], [6.01, 2.125, 10.61], [0.62, 7.855, 2.958], [5.982, 10.349, 2.452], [9.512, 4.964, 2.563], [8.384, 7.83, 2.238], [6.084, 7.913, 10.413], [8.391, 1.742, 2.129], [10.463, 6.023, 5.57], [1.728, 0.961, 6.667], [9.981, 9.331, 7.808], [10.139, 2.484, 10.173], [1.423, 5.44, 0.87], [7.702, 6.157, 7.657], [2.981, 10.676, 3.742], [7.924, 1.696, 8.029], [0.954, 2.827, 3.742], [4.548, 7.972, 5.27], [0.487, 0.139, 1.59], [0.153, 5.708, 8.555], [3.597, 8.184, 1.517]], "Mg": [[4.385, 10.386, 9.997], [6.835, 9.49, 7.514], [8.21, 4.052, 5.231], [1.297, 8.625, 10.246], [10.261, 3.178, 6.729], [1.415, 8.508, 5.924], [4.659, 5.16, 10.177], [8.031, 8.321, 5.137], [7.886, 0.73, 5.295], [8.433, 10.222, 10.566], [9.744, 7.409, 10.603], [4.126, 2.628, 4.024], [2.419, 3.326, 9.354]], "N": [[2.377, 6.538, 2.333], [2.47, 3.914, 4.449], [9.304, 5.04, 6.995], [2.017, 1.374, 2.503], [7.943, 8.336, 0.318], [4.105, 8.921, 3.472], [3.346, 0.894, 5.428], [6.48, 5.987, 9.329], [7.69, 5.788, 1.796], [1.142, 9.752, 4.271], [8.032, 2.919, 9.65], [9.96, 9.366, 2.443], [4.007, 5.992, 5.347], [1.046, 6.673, 10.068], [5.981, 3.913, 0.661], [9.396, 6.988, 4.149], [7.012, 0.773, 0.916], [1.11, 9.968, 7.459], [5.104, 9.374, 0.875], [10.409, 6.58, 1.615]], "O": [[3.673, 0.179, 8.068], [9.64, 0.837, 0.567], [10.093, 1.882, 8.252], [7.867, 3.504, 3.247], [10.282, 9.148, 9.764], [9.193, 3.531, 1.01], [1.704, 9.211, 1.366], [3.259, 8.5, 6.633], [8.379, 2.395, 6.198], [10.176, 1.139, 3.172], [4.066, 1.444, 10.776], [2.642, 2.531, 7.56], [10.171, 4.227, 4.464], [0.448, 1.951, 5.564], [7.062, 8.772, 3.374], [6.863, 5.335, 5.91], [0.558, 4.026, 2.144], [3.556, 4.767, 8.558], [5.763, 9.252, 9.027], [7.482, 0.664, 3.495], [6.466, 0.456, 6.571], [5.31, 4.238, 3.545], [0.102, 7.454, 7.123], [5.864, 1.953, 8.578], [6.27, 8.326, 6.028], [8.359, 8.042, 7.386], [9.184, 10.031, 5.539], [3.016, 9.013, 9.693], [0.55, 4.012, 9.649], [9.132, 5.948, 9.445], [4.538, 6.767, 0.461], [4.689, 0.952, 3.047], [4.822, 3.314, 6.008], [1.394, 6.838, 4.714], [8.356, 10.569, 8.491], [1.211, 1.511, 10.782], [1.099, 4.826, 6.892], [2.79, 3.836, 0.445]]}}, "run_times": ["melt and quench on the learned potential PET-MAD-S 1.6 (with VASP's single points, to correct its pressure), 6 runs (97 to 102 atoms): 7,623 to 10,563 s each on 4 vCPUs (AMD EPYC).", "r²SCAN+rVV10 relaxation in VASP, 6 runs (97 to 102 atoms): 304 to 1,082 s each on 16 vCPUs (AMD EPYC, Intel Xeon).", "r²SCAN response to a field in VASP, 4 runs (97 to 102 atoms): 780 to 1,699 s each on 16 vCPUs (AMD EPYC, Intel Xeon).", "r²SCAN+rVV10 force constants in VASP, 4 runs (97 to 102 atoms): 449 to 2,287 s each on 16 vCPUs (AMD EPYC, Intel Xeon).", "r²SCAN+rVV10 elastic constants in VASP, 6 runs (97 to 102 atoms): 801 to 1,106 s each on 16 vCPUs (AMD EPYC, Intel Xeon).", "HSE06 levels in VASP, 4 runs (97 to 102 atoms): 167 to 271 s each on 16 vCPUs (AMD EPYC, Intel Xeon).", "r²SCAN optical spectrum in VASP, 4 runs (97 to 102 atoms): 353 to 577 s each on 16 vCPUs (AMD EPYC, Intel Xeon)."]}